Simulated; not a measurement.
{"material": "amorphous SiO₂/largely crystalline HfO₂ with an oxide layer of 75% Al and 25% La", "family": "dipole layers between amorphous silica and largely crystalline hafnia", "design": {"dopant": "Al", "codopant": "La", "share": 25}, "added_cations_1e14_per_cm2": {"Al": 5.44, "La": 1.81}, "method": "Learned potentials made this structure. NEP89 quenched the two films, and PET-MAD relaxed them, and then, with every mass set to 25 u, melted the middle of the stack at 5000 K, held it at 3200 K for 4.5 ps, cooled it to 1400 K in 9 ps and then to 100 K, and relaxed it. r²SCAN at 500 eV (PAW, Γ point, dipole correction) then relaxed it for up to 12 steps, towards 0.12 eV/Å. Atoms tagged 0 stayed where the potentials put them, and those tagged 2 moved as one body. The undoped stacks' and crystalline oxides' values were calculated beforehand in the DFT code, with the same PAW files. A threshold shift is the vacuum step of a blank, which is the same stack with a layer of HfO₂, less this stack's.", "check_against_measurements": "This method missed its check: for six elements, differences between mean shifts were 0.32 V off, where 0.25 was allowed and predicting no change gives 0.44. That supports a large change's direction, and not its size. The other quantities are unchecked. Measured with Al alone, in other stacks: +40 mV for each 10¹⁴/cm² (Suarez-Segovia et al., IEEE Electron Device Letters), and +0.12 V for 0.56 nm of its oxide (Zheng et al., IEEE Transactions on Electron Devices, 2022).", "limits": "There is no silicon channel, gate metal or fixed charge, and the layer was put at the interface by hand. The potentials have no explicit long-range electrostatics. PET-MAD's energies favour large dipoles more than r²SCAN's do, so it probably exaggerates differences between layers. The slab's free faces can set its gap. The melt's height is fixed by an assumed volume for each oxide, which the added thickness mostly repeats.", "note": "This is one small glass. Its step scatters from glass to glass by 0.6 to 1.2 V, depending on the layer, so only the mean of many is a prediction. A state's shares are as the DFT code divides it among the atoms, and another division would give other shares.", "zero_of_the_shifts": "The blank only adds HfO₂ to HfO₂, which should shift nothing, yet its vacuum step lies 0.26 ± 0.05 V from that of the stack with no layer, for an unknown cause. So the zero of these shifts is unsure by about that much, and those from the blank were mostly more negative than the measured ones. This layer's mean shift is negative from the blank and positive from the stack with no layer, so the calculation doesn't show which way it moves a threshold.", "threshold_shift_of_all_cells_V": {"mean": -0.22, "standard_error": 0.081, "cells": 126, "mean_from_the_stack_with_no_layer": 0.052}, "r2SCAN": {"vacuum_step_hafnia_less_silica_eV": -1.07, "slab_gap_eV": 4.139, "highest_filled_state_shares": {"O": 0.94, "Si": 0.0, "Hf": 0.05, "Al": 0.01, "La": 0.0}, "lowest_empty_state_shares": {"O": 0.52, "Si": 0.03, "Hf": 0.35, "Al": 0.03, "La": 0.08}, "threshold_shift_V": -0.02, "largest_force_left_eV_per_angstrom": 0.108, "dopants": {"Al": {"effective_coordination_number": 4.15, "oxygen_bond_angstrom": 1.797, "share_of_its_oxygens_on_Si": 0.23, "share_of_its_oxygens_on_Hf": 0.77}, "La": {"effective_coordination_number": 3.8, "oxygen_bond_angstrom": 2.351, "share_of_its_oxygens_on_Si": 0.33, "share_of_its_oxygens_on_Hf": 0.89}}, "Si_O_Si_bridges": 41, "oxygens_on_one_Si": 13, "O_O_bonds": 0}, "structure_from_the_learned_potentials": {"cell_angstrom": [10.5, 10.5, 29.0], "elements": "O O O Si O O Si Si O O O O O O Si O O Si Si O O O Si O O Si Si Si Si O O O Si Si O O O O O O O O O Si O Si O O O O O O Si Si Si O Si O Si O Si O O Si O Si Si O O O O O O O Hf Hf O O O Hf O O O Hf O Hf Hf O O O O Hf O Hf O O Hf O Hf O Hf O O Hf O Hf O O O O O O Hf O O O O Hf Hf Hf O O O O O Hf O Hf O O O Hf Hf Hf O O Hf O Hf O O O O O O Al O O O O O La Al O O Al Al La O O Al Al O O", "tags": "01010100010011000111100111110000001010000111001100110011100000001111001121211112211112222111111121111222212212222111221122211112121121122122112111111111111111111111", "positions_angstrom": [[1.491, 1.993, 8.844], [2.978, 4.464, 10.549], [9.067, 2.102, 5.338], [4.747, 7.076, 16.257], [9.126, 8.83, 7.496], [3.326, 6.369, 12.548], [10.117, 4.784, 8.22], [3.852, 3.66, 6.507], [1.049, 8.034, 7.563], [5.05, 8.668, 10.148], [8.272, 7.332, 5.496], [5.706, 0.946, 8.065], [7.547, 2.272, 9.565], [0.273, 10.149, 9.024], [5.2, 6.271, 7.122], [8.322, 10.027, 5.301], [3.523, 3.583, 8.067], [0.652, 0.937, 9.907], [3.971, 3.356, 11.491], [0.992, 5.928, 11.234], [7.048, 8.106, 11.73], [2.605, 4.09, 5.595], [10.39, 8.672, 8.499], [1.449, 0.376, 11.206], [9.135, 6.556, 11.848], [8.822, 3.016, 10.311], [6.286, 9.333, 10.952], [10.44, 7.147, 11.148], [1.323, 4.971, 5.97], [8.034, 4.657, 5.692], [4.728, 7.453, 6.116], [4.507, 6.543, 8.569], [7.152, 0.854, 8.816], [3.943, 8.838, 6.412], [2.792, 7.319, 10.147], [4.949, 4.838, 6.418], [9.708, 4.343, 9.726], [9.481, 3.463, 7.516], [6.614, 1.457, 5.62], [8.233, 0.871, 7.597], [0.058, 4.29, 5.23], [7.213, 10.083, 9.812], [5.428, 3.922, 11.64], [3.983, 7.918, 9.232], [1.112, 4.947, 7.598], [1.286, 8.006, 5.95], [9.923, 1.812, 10.429], [3.72, 2.193, 10.349], [4.82, 10.1, 5.985], [6.773, 6.34, 7.383], [8.275, 3.549, 11.702], [10.083, 7.617, 9.657], [9.26, 3.594, 5.899], [5.319, 1.043, 6.475], [2.773, 2.916, 9.278], [3.55, 5.925, 16.367], [1.359, 9.766, 12.417], [9.29, 6.03, 7.581], [9.034, 8.709, 5.871], [0.013, 8.662, 5.222], [8.076, 6.075, 6.499], [2.578, 8.879, 5.562], [1.52, 6.485, 5.473], [8.101, 0.973, 5.974], [4.349, 8.031, 14.964], [2.59, 6.053, 11.155], [7.95, 7.2, 12.73], [0.525, 8.436, 11.91], [3.565, 8.89, 7.991], [4.25, 2.17, 6.079], [2.828, 9.288, 12.869], [5.866, 10.359, 12.094], [6.863, 5.42, 23.072], [9.951, 0.074, 17.605], [4.151, 5.657, 23.171], [3.711, 8.794, 19.229], [10.349, 8.681, 16.072], [6.934, 3.932, 16.569], [1.107, 4.383, 17.316], [4.268, 1.754, 23.211], [8.175, 0.306, 23.213], [0.451, 10.218, 19.896], [6.633, 4.396, 19.779], [0.032, 8.677, 18.194], [3.478, 2.731, 15.896], [6.933, 7.348, 22.385], [1.369, 3.613, 21.602], [5.23, 7.37, 23.604], [10.449, 3.537, 23.191], [2.994, 7.165, 20.108], [1.532, 7.369, 14.442], [7.962, 2.213, 15.572], [1.769, 0.624, 15.987], [10.294, 0.112, 15.52], [8.45, 1.348, 20.791], [5.028, 3.083, 18.088], [9.526, 9.128, 23.007], [10.053, 2.196, 15.786], [1.459, 2.699, 16.322], [8.853, 5.397, 17.625], [9.925, 1.318, 19.195], [7.992, 8.105, 23.778], [8.278, 6.23, 21.24], [9.142, 5.157, 22.765], [5.658, 2.004, 21.778], [5.767, 1.231, 18.204], [2.682, 2.164, 22.129], [4.862, 5.444, 21.357], [8.68, 8.159, 18.643], [2.297, 5.07, 22.608], [2.946, 0.046, 23.37], [8.45, 9.061, 21.296], [6.353, 3.926, 21.623], [1.805, 4.247, 14.823], [3.349, 9.78, 20.992], [1.452, 1.803, 18.242], [10.225, 6.817, 23.251], [4.141, 8.984, 22.841], [7.991, 5.614, 15.665], [0.246, 5.285, 18.939], [4.599, 3.704, 23.686], [5.459, 0.065, 23.331], [7.986, 3.344, 22.67], [7.896, 1.866, 17.927], [9.706, 3.461, 19.154], [7.876, 3.839, 18.398], [6.901, 2.006, 13.814], [9.353, 1.849, 22.548], [4.668, 7.646, 17.832], [0.174, 0.4, 23.158], [0.911, 6.797, 17.681], [6.883, 3.874, 13.051], [6.795, 0.164, 21.705], [1.436, 5.908, 15.923], [2.103, 9.193, 18.158], [2.844, 7.398, 23.067], [1.655, 0.268, 21.638], [0.124, 7.224, 20.018], [1.261, 6.875, 21.859], [5.766, 8.818, 21.438], [0.401, 1.919, 21.055], [10.475, 5.105, 21.203], [0.803, 8.844, 21.974], [6.266, 0.213, 19.746], [7.197, 5.986, 13.499], [3.446, 3.714, 14.374], [6.29, 6.617, 16.111], [9.931, 6.163, 15.247], [5.172, 4.049, 14.6], [8.644, 8.134, 13.87], [5.959, 1.452, 16.139], [3.986, 5.32, 19.025], [2.34, 0.373, 17.633], [8.289, 0.246, 15.19], [1.977, 4.481, 19.82], [10.251, 7.778, 14.566], [3.093, 7.766, 13.681], [6.225, 10.258, 14.235], [3.207, 3.003, 12.823], [0.418, 10.202, 13.657], [5.207, 3.165, 16.215], [8.907, 7.653, 20.248], [4.044, 0.209, 18.085], [8.341, 3.971, 14.583]]}, "structure_after_r2SCAN": {"cell_angstrom": [10.5, 10.5, 29.0], "elements": "O O O Si O O Si Si O O O O O O Si O O Si Si O O O Si O O Si Si Si Si O O O Si Si O O O O O O O O O Si O Si O O O O O O Si Si Si O Si O Si O Si O O Si O Si Si O O O O O O O Hf Hf O O O Hf O O O Hf O Hf Hf O O O O Hf O Hf O O Hf O Hf O Hf O O Hf O Hf O O O O O O Hf O O O O Hf Hf Hf O O O O O Hf O Hf O O O Hf Hf Hf O O Hf O Hf O O O O O O Al O O O O O La Al O O Al Al La O O Al Al O O", "tags": "01010100010011000111100111110000001010000111001100110011100000001111001121211112211112222111111121111222212212222111221122211112121121122122112111111111111111111111", "positions_angstrom": [[1.491, 1.993, 8.844], [2.806, 4.446, 10.536], [9.067, 2.102, 5.338], [4.67, 7.372, 16.242], [9.126, 8.83, 7.496], [3.227, 6.357, 12.526], [10.117, 4.784, 8.22], [3.852, 3.66, 6.507], [1.049, 8.034, 7.563], [4.973, 8.639, 10.19], [8.272, 7.332, 5.496], [5.706, 0.946, 8.065], [7.525, 2.285, 9.548], [0.266, 10.144, 9.057], [5.2, 6.271, 7.122], [8.322, 10.027, 5.301], [3.523, 3.583, 8.067], [0.614, 0.972, 9.91], [3.871, 3.388, 11.523], [0.852, 5.977, 11.3], [6.87, 8.465, 11.971], [2.605, 4.09, 5.595], [10.39, 8.672, 8.499], [1.338, 0.455, 11.27], [8.895, 6.761, 11.733], [8.781, 3.063, 10.292], [6.113, 9.501, 10.946], [10.304, 7.192, 11.126], [1.323, 4.971, 5.97], [8.034, 4.657, 5.692], [4.728, 7.453, 6.116], [4.507, 6.543, 8.569], [7.152, 0.854, 8.816], [3.943, 8.838, 6.412], [2.702, 7.272, 10.091], [4.949, 4.838, 6.418], [9.712, 4.365, 9.721], [9.481, 3.463, 7.516], [6.614, 1.457, 5.62], [8.233, 0.871, 7.597], [0.058, 4.29, 5.23], [7.157, 10.082, 9.809], [5.293, 4.049, 11.608], [3.931, 7.896, 9.234], [1.112, 4.947, 7.598], [1.286, 8.006, 5.95], [9.874, 1.852, 10.41], [3.663, 2.227, 10.381], [4.82, 10.1, 5.985], [6.773, 6.34, 7.383], [8.18, 3.689, 11.62], [10.06, 7.572, 9.595], [9.26, 3.594, 5.899], [5.319, 1.043, 6.475], [2.739, 2.968, 9.296], [3.452, 6.238, 16.403], [1.28, 9.758, 12.391], [9.29, 6.03, 7.581], [9.034, 8.709, 5.871], [0.013, 8.662, 5.222], [8.076, 6.075, 6.499], [2.578, 8.879, 5.562], [1.52, 6.485, 5.473], [8.101, 0.973, 5.974], [4.314, 8.194, 14.851], [2.451, 6.057, 11.151], [7.838, 7.423, 12.758], [0.398, 8.509, 11.808], [3.565, 8.89, 7.991], [4.25, 2.17, 6.079], [2.771, 9.27, 12.71], [5.602, 10.654, 11.906], [6.52, 5.677, 23.038], [9.876, 0.327, 17.54], [3.808, 5.914, 23.138], [3.856, 9.354, 19.266], [10.367, 8.897, 16.113], [6.892, 4.12, 16.43], [0.837, 4.624, 17.277], [3.925, 2.012, 23.177], [7.832, 0.563, 23.18], [0.121, 10.47, 19.894], [6.471, 4.682, 19.808], [-0.026, 8.938, 18.241], [3.409, 3.062, 15.976], [6.59, 7.605, 22.351], [1.026, 3.87, 21.568], [4.886, 7.627, 23.57], [10.106, 3.795, 23.157], [3.062, 7.653, 20.064], [1.498, 7.508, 14.406], [7.924, 2.46, 15.425], [1.669, 0.915, 15.947], [10.229, 0.32, 15.52], [8.06, 1.587, 20.741], [5.218, 3.246, 18.042], [9.182, 9.385, 22.973], [9.98, 2.427, 15.668], [1.342, 2.969, 16.31], [8.613, 5.633, 17.647], [9.662, 1.578, 19.126], [7.649, 8.363, 23.744], [7.935, 6.487, 21.206], [8.798, 5.414, 22.731], [5.315, 2.261, 21.744], [5.74, 1.363, 18.048], [2.339, 2.421, 22.095], [4.518, 5.702, 21.323], [8.548, 8.491, 18.585], [1.954, 5.327, 22.574], [2.603, 0.304, 23.337], [8.107, 9.318, 21.262], [6.01, 4.183, 21.589], [1.741, 4.511, 14.826], [3.063, 10.178, 20.973], [1.287, 2.076, 18.224], [9.881, 7.074, 23.217], [3.798, 9.241, 22.807], [7.913, 5.865, 15.632], [-0.061, 5.527, 18.897], [4.255, 3.962, 23.652], [5.116, 0.322, 23.297], [7.643, 3.602, 22.636], [7.802, 2.02, 17.898], [9.432, 3.685, 19.111], [7.58, 4.036, 18.356], [6.884, 2.237, 13.678], [9.01, 2.106, 22.514], [4.582, 8.112, 17.723], [-0.17, 0.657, 23.124], [0.879, 7.023, 17.775], [6.801, 4.116, 12.967], [6.452, 0.422, 21.671], [1.329, 6.158, 15.961], [2.018, 9.564, 18.32], [2.501, 7.655, 23.033], [1.312, 0.525, 21.604], [-0.146, 7.468, 20.007], [0.918, 7.132, 21.826], [5.423, 9.076, 21.404], [0.04, 2.181, 21.022], [10.104, 5.341, 21.166], [0.46, 9.101, 21.94], [5.751, 0.213, 19.645], [7.049, 6.207, 13.468], [3.361, 3.937, 14.378], [6.189, 6.819, 16.118], [9.86, 6.445, 15.295], [5.102, 4.226, 14.526], [8.613, 8.275, 13.886], [5.903, 1.651, 15.988], [3.632, 5.862, 19.006], [2.189, 0.651, 17.615], [8.259, 0.48, 15.05], [1.666, 4.858, 19.848], [10.262, 8.078, 14.552], [3.06, 7.814, 13.619], [6.182, 10.509, 14.047], [3.132, 3.079, 12.881], [0.378, 10.01, 13.731], [5.169, 3.374, 16.152], [8.614, 7.926, 20.188], [3.918, 0.567, 17.875], [8.287, 4.241, 14.476]]}, "run_times": ["melt and quench of 2 cells with the learned potential PET-MAD, 64 runs (164 atoms): 3,128 to 5,920 s each on 4 vCPUs (AMD EPYC).", "r²SCAN relaxation, 128 runs (164 atoms): 128 to 1,549 s each on 16 vCPUs (AMD EPYC, Intel Xeon).", "HSE06 single point, 4 runs (164 atoms): 584 to 747 s each on 16 vCPUs (Intel Xeon)."]}